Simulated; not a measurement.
{"formula": "CaTiSiO5", "space_group": "C2/c", "property": "relaxed structure and ground state", "method": {"name": "r²SCAN", "program": "VASP 6.6.1", "in_general": "The crystal is relaxed with density functional theory in VASP, a plane-wave PAW code, using r²SCAN, a meta-GGA functional, with spin. DFT starts from a learned potential's guess (PET-MAD or PET-OMat) where that lies near the starting structure, and from the starting structure too where the guess goes far. A few collinear magnetic orders are tried wherever a moment survives, and the relaxation keeps the starting symmetry unless such an order lowers it. All this is at 0 K, for perfectly ordered crystals, without zero-point energy, spin–orbit coupling, a Hubbard U or long-range dispersion forces. VASP gives the energies, forces and stresses, and our own optimiser moves the atoms and the cell, with the stress corrected for the finite cutoff."}, "values": {"volume_Å3_per_atom": 11.5, "density_g_per_cm3": 3.54, "formation_energy_eV_per_atom": -3.331, "cohesive_energy_eV_per_atom": 6.51, "band_gap_eV": 3.46, "least_direct_gap_eV": 3.57, "magnetic_order": "none"}, "structure": {"cell": {"a": 6.574, "b": 8.695, "c": 7.035, "beta": 113.81}, "sites": [["Ca", "4e", 0, 0.3296, 0.25], ["Ti", "4a", 0, 0, 0], ["Si", "4e", 0, 0.6809, 0.25], ["O", "4e", 0, 0.0702, 0.25], ["O", "8f", 0.1014, 0.2126, 0.6169], ["O", "8f", 0.1854, 0.4353, 0.9102]], "relaxed_in": "r²SCAN", "starting_structure": "a calculated one from the Materials Project", "before_relaxation": {"space_group": "C2/c", "cell": {"a": 6.637, "b": 8.791, "c": 7.118, "beta": 113.81}, "sites": [["Ca", "4e", 0, 0.3293, 0.25], ["Ti", "4a", 0, 0, 0], ["Si", "4e", 0, 0.6809, 0.25], ["O", "4e", 0, 0.0692, 0.25], ["O", "8f", 0.1004, 0.2129, 0.6161], ["O", "8f", 0.1856, 0.4358, 0.9088]]}}, "measured": ["Measured at 298 K, in space group P2_1/c: a = 6.562 Å, b = 8.714 Å, c = 7.068 Å and β = 113.82° (Taylor and Brown, American Mineralogist 61, 435, 1976; COD 9000509). The relaxed volume is 0.5% smaller. The relaxed crystal is more symmetric than the measured one: its cell's shape differs by strains of up to 0.4%, and its atoms are displaced by up to 0.10 Å. The measured crystal has twice as many atoms in its primitive cell."], "notes_on_the_results": {"notes": ["Relaxed CaTiSiO₅: space group C2/c, 16 atoms in the primitive cell, 11.50 Å³ per atom, 3.54 g/cm³", "Neighbours: Ca has 9 O (7 at 2.26 to 2.60 and 2 at 3.22 Å) and 1 Si at 3.05 Å [2 more O at 3.57 Å]. Ti has 6 O (2 at 1.86, 2 at 1.98 and 2 at 2.02 Å) [TiO₆ octahedron]. Si has 4 O (2 at 1.63 and 2 at 1.64 Å) [SiO₄ tetrahedron, angles 104 to 112°]. O1 has 2 Ti at 1.86 Å (142° apart) and 1 Ca at 2.26 Å. O2 has 1 Si at 1.64 Å, 1 Ti at 2.02 Å (Si–O–Ti 127°) and 2 Ca at 2.43 and 2.60 Å. O3 has 1 Si at 1.63 Å, 1 Ti at 1.98 Å (Si–O–Ti 142°) and 2 Ca at 2.41 and 3.22 Å. The shortest Ti–Si distance is 3.28 Å, Ca–Ti 3.36 Å, Ti–Ti 3.52 Å, Si–Si 3.91 Å and Ca–Ca 3.97 Å.", "Formation energy: −3.331 eV per atom, from fcc Ca (space group Fm-3m), ω-Ti (space group P6/mmm, lower in r²SCAN than its usual form), Si (space group Fd-3m) and O₂ molecules.", "Magnetism: no moments survive from a start with parallel spins.", "Band gap (r²SCAN): 3.46 eV, indirect, from a point near k = (0.38, 0, −0.23) to Γ. The least direct gap is 3.57 eV, at a point near k = (0, 0.23, 0). Here k is in the reciprocal axes of the conventional cell."]}, "run_times": {"this_calculation": ["The learned potential PET-MAD, first guess at the structure, which DFT may not use (16 atoms): 13 s on 4 vCPUs (AMD EPYC).", "VASP, r²SCAN single point (16 atoms, 30 k-points, spin-polarised, light settings): 3.0 min on 4 vCPUs (AMD EPYC).", "VASP, r²SCAN single point (16 atoms, 120 k-points): 1.9 min on 16 vCPUs (Intel Xeon).", "The learned potential PET-OMat, finite-difference Hessian to precondition DFT's relaxation (16 atoms): 12 s on 4 vCPUs (AMD EPYC).", "VASP, r²SCAN relaxation (16 atoms, 30 k-points, 2 steps): 87 s on 16 vCPUs (Intel Xeon).", "VASP, r²SCAN single point with band energies (16 atoms, 48 k-points, bands at 153 k-points): 6.1 min on 16 vCPUs (Intel Xeon).", "Together these used 2.7 vCPU-hours."]}}